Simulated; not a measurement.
{"formula": "Nb2Se2S", "space_group": "P2_1/m", "property": "plasma frequency and Fermi velocity", "method": {"name": "r²SCAN", "program": "The DFT code and BoltzTraP2 26.3.1", "known_error": "In our tests on 28 metals, its plasma frequencies missed the measured ones by 13% in the median and were mostly too high, most of all in the magnets Fe and FeSn, at 1.7 and 2.6 times the measured."}, "notes": ["BoltzTraP2 interpolated the bands from 792 irreducible k-points. The sums over the Fermi surface are at 300 K, without spin–orbit coupling. The plasma frequency is Drude's, unscreened. All electrons are taken to have one mean free path λ, which isn't calculated. Correlations that make electrons heavier are left out."], "values": {"plasma_frequency_eV": 1.87, "rms_fermi_velocity_1e5_m_per_s": 2.77, "resistivity_times_mean_free_path_1e-16_ohm_m2": 41.7, "lowest_plasma_frequency_eV": 1.0, "highest_plasma_frequency_eV": 2.53, "resistivity_times_mean_free_path_along_best_axis_1e-16_ohm_m2": 25.5, "resistivity_times_mean_free_path_along_worst_axis_1e-16_ohm_m2": 113}, "structure": {"cell": {"a": 6.5, "b": 3.446, "c": 9.177, "beta": 104.91}, "sites": [["Nb", "2e", 0.1197, 0.25, 0.1367], ["Nb", "2e", 0.3251, 0.25, 0.5085], ["Se", "2e", 0.7263, 0.25, 0.0131], ["Se", "2e", 0.9706, 0.25, 0.6572], ["S", "2e", 0.5113, 0.25, 0.3082]], "relaxed_in": "r²SCAN", "starting_structure": "a calculated one, made by putting other elements into a structure from the Materials Project or the Crystallography Open Database and relaxing it with the learned potential PET-OMat"}, "ground_state": {"method": "r²SCAN", "program": "dft", "energy_above_hull_meV_per_atom": 38, "magnetic_order": "none"}, "notes_on_the_results": {"notes": ["The plasma frequency is 2.53 eV along b, 1.78 at 3° from [101] and 1.00 at 17° from [10−1], with a root mean square of 1.87. On their own k-mesh, these sums have 0.35 states per eV and atom at the Fermi level.", "The resistivity times λ is 25.5 × 10⁻¹⁶ Ω m² along b, 41.9 at 5° from [101] and 113 at 15° from [10−1], with a harmonic mean of 41.7."]}, "run_times": {"this_property": ["r²SCAN single point with band energies, 5 runs (10 atoms, 240 k-points): from 8 s (bands at 110 k-points) to 26 s (bands at 792 k-points) on 16 vCPUs (AMD EPYC), summing to 79 s.", "BoltzTraP2, band interpolation and Boltzmann transport, 3 runs (10 atoms): from 3 s (4 bands, 110 irreducible k-points) to 5 s (5 bands, 792 irreducible k-points) on 4 vCPUs (AMD EPYC), summing to 12 s.", "Together these used 22 vCPU-minutes."]}}